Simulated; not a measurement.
{"formula": "CdFe2O4", "space_group": "Fd-3m", "property": "a calculation that gave no result", "of": "the paramagnet's gap, local moment and mass enhancement, from its frontier d bands alone", "method": {"name": "DMFT on the frontier bands, starting from the crystal as relaxed in r²SCAN+U (U = 2.5 eV on Fe)", "program": "Quantum ESPRESSO 7.5", "settings": {"bands": "r2scan", "kelvin": 600}, "in_general": "Dynamical mean-field theory, by quantum Monte Carlo without magnetic order, on only the r²SCAN d bands at the Fermi level, which must stand apart. U and J come from the constrained RPA, raised by 15% (PBEsol's by 30%) where only some d orbitals count. Only density–density terms are kept. Correlations between atoms, spin–orbit coupling and other bands, which may narrow a gap, are left out. Quantum ESPRESSO gives the bands, our DFT code U and J, w2dynamics the impurity's solution, and TRIQS the lattice sums. Our own scripts choose the bands, run the loop, fit the self-energy, and derive gaps, masses and γ."}, "notes": ["Its times may leave out other runs that it had begun."], "structure": {"origin_choice": 2, "cell": {"a": 8.733}, "sites": [["Cd", "8a", 0.125, 0.125, 0.125], ["Fe", "16d", 0.5, 0.5, 0.5], ["O", "32e", 0.2673, 0.2673, 0.2673]], "relaxed_in": "r²SCAN+U (U = 2.5 eV on Fe)", "starting_structure": "a calculated one from the Materials Project"}, "notes_on_the_results": {"notes": ["In r²SCAN without spin, Fe's d bands at the Fermi level lie too near its other d bands to be treated without them, given Hund's coupling, and other bands cross those."]}, "run_times": {"this_calculation": ["Quantum ESPRESSO, r²SCAN ground state and orbital-projected bands (14 atoms): 4.3 min on 16 vCPUs (AMD EPYC)."]}}